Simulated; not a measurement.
{"title": "Selective deposition: MoO₂Cl₂ [dichlorodioxomolybdenum] on a layer of the inhibitor Si(nPr)(OMe)₃ [trimethoxy(propyl)silane] on methylated amorphous SiO₂ (a model of SiOCH), with 2.8 Si–CH₃ and 1.4 OH per nm²", "layer": {"each_molecule_binds_by": "Si(nPr)(OMe)₃ + H* → SiC₅H₁₃O₂* + CH₄O", "molecules_in_the_full_cell": 1, "molecules_per_nm2": 0.7, "note": "The layer is taken as given here, whether or not it would form and last at a process's temperature."}, "notation": "A star marks what is bound to the surface, and an inhibitor's group is written as its formula in square brackets.", "series": [{"series": "Selective deposition: MoO₂Cl₂ [dichlorodioxomolybdenum] on a layer of Si(nPr)(OMe)₃ [trimethoxy(propyl)silane] on each surface", "what_changes": "the surface"}, {"series": "Selective deposition: each precursor on a layer of Si(nPr)(OMe)₃ [trimethoxy(propyl)silane] on methylated amorphous SiO₂ (a model of SiOCH), with 2.8 Si–CH₃ and 1.4 OH per nm²", "what_changes": "the precursor"}, {"series": "Selective deposition: MoO₂Cl₂ [dichlorodioxomolybdenum] on a layer of each inhibitor on methylated amorphous SiO₂ (a model of SiOCH), with 2.8 Si–CH₃ and 1.4 OH per nm²", "what_changes": "the inhibitor"}], "method": {"slab": "The slab was cut from a glass that the learned potential PET-MAD-S 1.6 quenched from the melt, and that r²SCAN+rVV10 relaxed to zero stress. Its lower part is held, and the cut bonds there are capped with H or OH. That potential chose which silanols to condense, and CH₃ then took the place of four of the six OH that were left. One OH lies in the open, and the other is sheltered, on a Si that also bears a CH₃. r²SCAN+rVV10 relaxed that, and found none of a learned potential's annealed forms lower. Learned potentials proposed the layer's packing. For this record DFT relaxed all but the 34 held atoms of the slab's 129 (Si₃₀C₉H₃₂O₅₈), in a periodic cell of 12.05 by 12.04 Å at 91° (1.45 nm²) that is 27.5 Å high.", "dft": "Plane-wave PAW DFT, with a cutoff of 540 eV (around which the plane waves fade out), the Γ point alone, Gaussian smearing of 0.01 eV and a dipole correction. Each gas is one molecule in a box, at the same cutoff. Structures were converged on r²SCAN+rVV10's own forces, to 0.05 eV/Å, or at worst 0.1, unless a doubt says otherwise, by our optimiser, in which a learned potential only chooses the next point. Each energy is then a single point with a search for lower electronic states, magnetic ones included. The values in HSE06-D3(BJ), optB88-vdW, rev-vdW-DF2 and ωB97M-V are such single points on r²SCAN+rVV10's structures, and not those methods' own minima or saddles.", "search": "The structures were proposed by the potential PET-MAD (PET-MAD-S 1.6, learned from r²SCAN without spin), with D3(BJ) added. For binding, the whole precursor was dropped on the layer from up to 32 starts, and the lowest were briefly annealed with the layer. A reaction's own start counts as bound too, unless the potential's way in to it has a hump that would hinder it. A lower start behind such a hump is noted, or listed as a reaction if it binds by over 1.8 eV. Each search's energies count from the lowest, in DFT, of a few forms of the layer alone, among them any lower one that it had itself made. These reactions were searched, unless a note says otherwise: up to three sorts with the face itself, at the roomiest places that the layer leaves, and the likeliest of a few sorts of attack on the inhibitor. For each, the precursor was lowered into the layer from up to 32 starts, held with its bonds half made, and annealed. The lowest structures were climbed to saddles, or scanned along those bonds. Where the top was low, the precursor was also drawn back out by stages, to look for a higher point on its way in. DFT then converged the best path's top and its products, but didn't follow the path between them. A saddle has a negative curvature in DFT along the reacting bonds, and may have soft unstable motions besides. Where none was reached, the top is a structure that springs held, without the springs' energy, which can lie above or below the true saddle. Where the way in has a top too, the values are for the one whose free energy at 500 K is estimated to be higher, and each rate takes whichever is higher by its own method and temperature. A second learned potential also annealed some of the best structures, and its structure is used where DFT found that clearly lower. A lower pose or path, or another reaction altogether, may exist.", "states": "All of these are r²SCAN+rVV10's, unless a key names another method. An atom's number is its place in the cell, and a bonded neighbour is any atom within about 1.3 times the sum of the covalent radii, which at a saddle can be a mere contact. Energies count from the surface before the step, with any arriving gas far away. A slab's gap and edges are those of the whole thin slab at its k-points, surface states and underside included, so they aren't the material's own. The dipole is the whole cell's, and is positive where its positive end is on top. The room above a site is the mean distance to the inhibitors' nearest heavy atom from points 1.5, 3 and 4.5 Å above it, each counted up to 6 Å. Positions are those of the precursor and the atoms that hold it, with the vacuum along +z.", "rates": "Rates are by transition-state theory, from each named method's energies on r²SCAN+rVV10's structures, with a value for each temperature. The spread is the range of the methods' logarithms. rev-vdW-DF2 and optB88-vdW are close kin, so their agreement shows little. Gases are ideal, with their translation, rigid rotation, symmetry number and spin. Estimated vibrations come from a rule of ours, which turns a gas's rigid motions into soft vibrations and is fitted to calculated ones, so their prefactors are only typical ones. On 919 calculated states, most of them outside that fit, it misses the free energy's thermal part by 12% on average (about 13-fold in a rate at 280 °C), and by far more with bulky ligands, so it's shifted to match a like calculated state where there is one. Every site is taken to cover 0.2 nm², to match the calculated one, to ignore its neighbours and to trap each molecule that strikes it while it's empty. Desorption follows from that by detailed balance. “At once” marks a constant over kT/h, about 10¹³ s⁻¹, where this theory fails and no spread is given. A reaction's rate is how fast an unreacted site is converted for good, if that were its only reaction. A product can fall back until its by-product leaves, or until a further step uses it up, which is assumed to take a second. Only the time that a site spends unreacted is counted, so a rate can exceed that step's. The rate includes the wait for a molecule, so it can't exceed the collisions, and methods that all reach that limit may still differ on the barrier. Tunnelling, other conformers and a weakly bound molecule's free gliding are left out, so the spread isn't the whole error. These are single steps on an ideal face, and not rates of growth."}, "known_errors": ["This method's transition states missed our check against measurements: r²SCAN+rVV10 put 18 of 19, mostly of small molecules on silicon and metals, lower against the gas than experiments do, and was off by 0.38 eV on average (76% of their mean size, or 3.7 decades in a rate at 250 °C), and rev-vdW-DF2 by 0.30 eV (59%). A second check judged r²SCAN+rVV10's mean errors by pass marks that we fixed beforehand. Its measurements are mostly of small molecules, and its desorptions mostly of weakly bound ones, near 200 K. The 55 free-energy barriers to desorption from metals were 22% off, mostly too high, which passes, but is no better than guessing one value for all (rev-vdW-DF2 was 30% off, mostly too low, and misses). Without Au and Ag r²SCAN+rVV10's error is 32%, which would miss. The 31 on bare oxides and graphite were 18% off, which passes (rev-vdW-DF2 was 29% off, and misses). The 20 prefactors of desorption were 1.5 decades off, mostly too high, which only just passes, but is no better than guessing one value for all. The 16 free-energy barriers to a first reaction on metals were 26% off, mostly too low, which misses (rev-vdW-DF2 was 26% off, mostly too low, and misses). The 14 free-energy barriers to a layer's decomposition on metals were 51% off, mostly too high, which misses, and is no better than guessing one value for all (rev-vdW-DF2 was 50% off, and misses). The worst was four times too high, in a perfect layer that left its fragments no free site, and 3 more layers gave no value. The 10 chances that a precursor reacts at a collision were 4.2 decades off, too high in 8, which misses, and is no better than guessing one value for all (rev-vdW-DF2 was 4.0 decades off, too high in 8, and misses). About half of those references are our estimates from the dose that saturates a face, whereas the calculation is for its best site. The 12 chances that H₂ or CH₄ reacts at a collision with a metal were 1.6 decades off, too high in 12, which passes (rev-vdW-DF2 was 1.0 decades off, too high in 10, and passes). The 43 full layers' densities were 27% off, which misses. On metals the outcome was right for 42 of 43 molecules that react on heating, and 18 of 27 that leave whole, which misses. Another 5 of its slowest cases hadn't ended. No rate was checked for a precursor of Mo, Ru or Hf, on a native oxide, or for any precursor on a layer.", "The layer is one packing in a small periodic cell, on an ideal slab, and a missing molecule repeats in every cell. A real layer has a range of gaps, and boundaries and dirt, and can spread aside to make room. A co-reactant can also change it, as by hydrolysing a silane's remaining ligands. So these numbers don't say whether a real film grows. No barrier in a layer has been checked against a measurement.", "Forty cases on layers were searched again, from another seed and with twice the effort. In r²SCAN+rVV10, 76 bound states moved by 0.06 eV on average (5% of the binding), and three were lower by 0.2 to 0.9 eV. 126 reactions' tops moved by 0.15 eV (13% of their mean distance from the gas's level): 12 were lower by 0.2 to 1.3 eV, and 14 higher by 0.2 to 1.0. So the fastest rate at 250 °C moved over a hundredfold on 17 of 75 faces. Both searches share their potentials and their rules for sites, and can miss the same path.", "Outside the rates, energies are electronic ones, extrapolated to no smearing, with no zero-point, thermal or entropy terms and no spin–orbit coupling. They hold for this slab and coverage, and the slab's size wasn't varied for this case.", "These are calculated steps on ideal slabs, and no forecast of whether or where a film grows, even where the methods agree. A rule that we built on such steps called 22 of 50 published cases of selective deposition rightly (44%), where always saying “no selectivity” gets 25.", "The SiOCH slab may not be in its lowest form. "], "doubts": ["This is one patch of 1.5 nm² of one glass, whose sites differ from each other and from other patches'. It has strained small rings, and hollows about 5 Å deep. Its methyls are all on top, where a real low-k film also has them inside, and often pores."], "on_the_full_layer": {"doubts": ["Some of these results are doubtful; see the notes after them."], "the_layer_alone": {"room_above_the_roomiest_site_Å": 5.8, "gap_eV": {"r²SCAN+rVV10": 5.55, "HSE06-D3(BJ)": 6.54}, "band_edges_from_the_vacuum_eV": {"r²SCAN+rVV10": {"highest_filled": -6.77, "lowest_empty": -1.23}, "HSE06-D3(BJ)": {"highest_filled": -7.55, "lowest_empty": -1.0}}, "dipole_e_Å": 0.01}, "binding": {"value": {"quantity": "adsorption energy of the whole precursor, which is negative where it binds", "eV": {"r²SCAN+rVV10": -0.58, "HSE06-D3(BJ)": -0.55, "optB88-vdW": -0.56, "rev-vdW-DF2": -0.43, "ωB97M-V": -0.58}, "agreement": "The slab's 5 methods with dispersion agree on the sign, and span 0.15 eV, or 26% of r²SCAN+rVV10's value."}, "held_by": "bonding of its Mo to an inhibitor's O", "shortest_distances_Å": {"its Mo to an inhibitor's O": 2.33}, "height_of_its_Mo_above_the_undisturbed_layer's_highest_heavy_atom_Å": 1.6, "bader_charge_of_the_bound_molecule_e": -0.09}, "reactions": [{"sort": "exchange of its Cl with the face's O–H", "equation": "O–H* + MoO₂Cl₂ → O–MoO₂Cl* + HCl", "outcome": "DFT converged a saddle, which in the learned potential leads from the whole precursor to the products. On the way in between the inhibitors, the potential found no hump that lay above both its own top of the reaction and a level 1.1 eV under the gas.", "values": [{"quantity": "energy of the saddle, from the layer and the gas apart", "eV": {"r²SCAN+rVV10": 0.6, "HSE06-D3(BJ)": 0.48, "optB88-vdW": 0.47, "rev-vdW-DF2": 0.7, "ωB97M-V": 0.65}, "agreement": "The slab's 5 methods with dispersion agree on the sign, and span 0.23 eV, or 38% of r²SCAN+rVV10's value."}, {"quantity": "barrier, from the bound precursor to the saddle", "eV": {"r²SCAN+rVV10": 1.18, "HSE06-D3(BJ)": 1.03, "optB88-vdW": 1.03, "rev-vdW-DF2": 1.13, "ωB97M-V": 1.23}, "agreement": "The slab's 5 methods with dispersion span 0.20 eV, or 17% of r²SCAN+rVV10's value."}, {"quantity": "reaction energy with all the products on the surface, from the layer and the gas apart", "eV": {"r²SCAN+rVV10": 0.0, "HSE06-D3(BJ)": -0.23, "optB88-vdW": -0.21, "rev-vdW-DF2": 0.05, "ωB97M-V": -0.11}, "agreement": "The slab's 5 methods with dispersion disagree on the sign, and span 0.28 eV."}, {"quantity": "reaction energy with its last product in the gas, from the layer and the gas apart", "eV": {"r²SCAN+rVV10": 0.37, "HSE06-D3(BJ)": 0.16, "optB88-vdW": 0.21, "rev-vdW-DF2": 0.41, "ωB97M-V": 0.25}, "agreement": "The slab's 5 methods with dispersion agree on the sign, and span 0.25 eV, or 68% of r²SCAN+rVV10's value."}], "states": [{"state": "the reaction's top", "energy_eV": 0.6, "lengths_Å": {"H108–Cl133": 1.46, "Mo130–O107": 2.01, "O107–H108": 1.31, "Mo130–Cl133": 2.79}, "height_of_its_Mo_above_the_undisturbed_layer's_highest_heavy_atom_Å": -2.8, "bonded_neighbours_Å": {"O107": "Si72 1.66, Mo130 2.01", "H108": "Cl133 1.46", "Mo130": "O131 1.68, O132 1.68, O107 2.01, Cl134 2.25, Cl133 2.79", "Cl133": "H108 1.46, Mo130 2.79"}, "bader_charges_e": {"O107": -1.43, "H108": 0.5, "Mo130": 2.55, "Cl133": -0.52}, "gap_eV": {"r²SCAN+rVV10": 2.51, "HSE06-D3(BJ)": 3.61}, "dipole_e_Å": -0.26}, {"state": "the products on the surface", "energy_eV": 0.0, "lengths_Å": {"H108–Cl133": 1.3, "Mo130–O107": 1.86, "O107–H108": 5.53, "Mo130–Cl133": 5.2}, "height_of_its_Mo_above_the_undisturbed_layer's_highest_heavy_atom_Å": -3.0, "bonded_neighbours_Å": {"O107": "Si72 1.65, Mo130 1.86", "H108": "Cl133 1.30", "Mo130": "O132 1.68, O131 1.69, O107 1.86, Cl134 2.25", "Cl133": "H108 1.30"}, "bader_charges_e": {"O107": -1.37, "H108": 0.37, "Mo130": 2.58, "Cl133": -0.38}, "gap_eV": {"r²SCAN+rVV10": 3.07, "HSE06-D3(BJ)": 4.17}, "dipole_e_Å": -0.38}, {"state": "the surface without what leaves", "energy_eV": 0.37, "lengths_Å": {"Mo130–O107": 1.86}, "height_of_its_Mo_above_the_undisturbed_layer's_highest_heavy_atom_Å": -3.0, "bonded_neighbours_Å": {"O107": "Si72 1.65, Mo130 1.86", "Mo130": "O132 1.68, O131 1.69, O107 1.86, Cl134 2.25"}, "bader_charges_e": {"O107": -1.37, "Mo130": 2.58}, "gap_eV": {"r²SCAN+rVV10": 3.21, "HSE06-D3(BJ)": 4.31}, "dipole_e_Å": -0.14}], "positions_Å": {"the reaction's top": "Si72 8.67 6.62 14.61; O107 7.44 6.35 15.70; H108 7.54 6.97 16.85; Mo130 5.44 6.37 15.92; O131 4.66 7.84 15.69; O132 4.67 5.57 17.18; Cl133 6.87 7.60 17.99; Cl134 4.94 5.14 14.11"}}, {"sort": "an attack across the Si–O bond that anchors the inhibitor", "equation": "O–[C₅H₁₃O₂Si]* + MoO₂Cl₂ → O–MoO₂Cl* + [C₅H₁₃O₂Si]Cl", "outcome": "DFT converged a saddle, which in the learned potential leads from the whole precursor to the products. On the way in between the inhibitors, the potential found no hump that lay above both its own top of the reaction and a level 1.1 eV under the gas.", "values": [{"quantity": "energy of the saddle, from the layer and the gas apart", "eV": {"r²SCAN+rVV10": 0.78, "HSE06-D3(BJ)": 0.79, "optB88-vdW": 0.75, "rev-vdW-DF2": 0.91, "ωB97M-V": 0.68}, "agreement": "The slab's 5 methods with dispersion agree on the sign, and span 0.23 eV, or 29% of r²SCAN+rVV10's value."}, {"quantity": "barrier, from the bound precursor to the saddle", "eV": {"r²SCAN+rVV10": 1.36, "HSE06-D3(BJ)": 1.34, "optB88-vdW": 1.31, "rev-vdW-DF2": 1.34, "ωB97M-V": 1.27}, "agreement": "The slab's 5 methods with dispersion span 0.09 eV, or 7% of r²SCAN+rVV10's value."}, {"quantity": "reaction energy with all the products on the surface, from the layer and the gas apart", "eV": {"r²SCAN+rVV10": -0.1, "HSE06-D3(BJ)": -0.19, "optB88-vdW": -0.18, "rev-vdW-DF2": 0.01, "ωB97M-V": -0.19}, "agreement": "The slab's 5 methods with dispersion lie on both sides of zero, and span 0.20 eV, about a value near zero."}, {"quantity": "reaction energy with its last product in the gas, from the layer and the gas apart", "eV": {"r²SCAN+rVV10": 0.64, "HSE06-D3(BJ)": 0.58, "optB88-vdW": 0.77, "rev-vdW-DF2": 0.63, "ωB97M-V": 0.66}, "agreement": "The slab's 5 methods with dispersion agree on the sign, and span 0.19 eV, or 30% of r²SCAN+rVV10's value."}], "notes": ["HSE06-D3(BJ)'s values are less sure, since the program warned of the reaction's top (dispersion reference change)."], "states": [{"state": "the reaction's top", "energy_eV": 0.78, "lengths_Å": {"Si109–Cl133": 2.46, "Mo130–O106": 2.18, "Si109–O106": 1.85, "Mo130–Cl133": 2.6}, "height_of_its_Mo_above_the_undisturbed_layer's_highest_heavy_atom_Å": -1.1, "bonded_neighbours_Å": {"O106": "Si71 1.65, Si109 1.85, Mo130 2.18", "Si109": "O121 1.64, O126 1.68, O106 1.85, C112 1.86, Cl133 2.46", "Mo130": "O132 1.68, O131 1.68, O106 2.18, O126 2.33, Cl134 2.28, Cl133 2.60", "Cl133": "Si109 2.46, Mo130 2.60"}, "bader_charges_e": {"O106": -1.58, "Si109": 3.12, "Mo130": 2.57, "Cl133": -0.68}, "gap_eV": {"r²SCAN+rVV10": 3.28, "HSE06-D3(BJ)": 4.37}, "dipole_e_Å": -0.16}, {"state": "the products on the surface", "energy_eV": -0.1, "lengths_Å": {"Si109–Cl133": 2.06, "Mo130–O106": 1.92, "Si109–O106": 3.19, "Mo130–Cl133": 3.69}, "height_of_its_Mo_above_the_undisturbed_layer's_highest_heavy_atom_Å": -1.2, "bonded_neighbours_Å": {"O106": "Si71 1.63, Mo130 1.92", "Si109": "O121 1.62, O126 1.67, C112 1.84, Cl133 2.06", "Mo130": "O131 1.68, O132 1.69, O106 1.92, O126 2.40, Cl134 2.31", "Cl133": "Si109 2.06"}, "bader_charges_e": {"O106": -1.41, "Si109": 3.13, "Mo130": 2.61, "Cl133": -0.79}, "gap_eV": {"r²SCAN+rVV10": 4.03, "HSE06-D3(BJ)": 5.09}, "dipole_e_Å": -0.2}, {"state": "the surface without what leaves", "energy_eV": 0.64, "lengths_Å": {"Mo130–O106": 1.86}, "height_of_its_Mo_above_the_undisturbed_layer's_highest_heavy_atom_Å": -1.7, "bonded_neighbours_Å": {"O106": "Si71 1.63, Mo130 1.86", "Mo130": "O131 1.68, O132 1.68, O106 1.86, Cl134 2.26"}, "bader_charges_e": {"O106": -1.37, "Mo130": 2.58}, "gap_eV": {"r²SCAN+rVV10": 4.08, "HSE06-D3(BJ)": 5.21}, "dipole_e_Å": -0.43}]}], "rates": {"celsius": [250, 400, 550], "gas_pressure_Pa": 10, "log10_collisions_with_a_site_per_second": [4.2, 4.2, 4.1], "the_whole_molecule": {"vibrations": "estimated", "entropy_of_adsorption_J_per_mol_K_at_400_C_and_1_bar": -179, "desorption": {"log10_rate_constant_per_second": {"r²SCAN+rVV10": ["at once", "at once", "at once"], "rev-vdW-DF2": ["at once", "at once", "at once"], "optB88-vdW": ["at once", "at once", "at once"], "HSE06-D3(BJ)": ["at once", "at once", "at once"], "ωB97M-V": ["at once", "at once", "at once"]}}, "log10_share_of_sites_taken_if_it_did_not_react": {"r²SCAN+rVV10": [-8.9, -9.9, -10.5], "rev-vdW-DF2": [-10.3, -11.0, -11.4], "optB88-vdW": [-9.0, -10.0, -10.6], "HSE06-D3(BJ)": [-9.2, -10.1, -10.7], "ωB97M-V": [-8.8, -9.9, -10.5], "spread": [1.5, 1.1, 0.9]}}, "reactions": [{"equation": "O–H* + MoO₂Cl₂ → O–MoO₂Cl* + HCl", "vibrations": "estimated", "over_its_transition_state_from_the_bound_molecule": {"log10_prefactor_per_second_at_400_C": 13.2, "arrhenius_activation_energy_eV_at_400_C": {"r²SCAN+rVV10": 1.18, "rev-vdW-DF2": 1.13, "optB88-vdW": 1.03, "HSE06-D3(BJ)": 1.04, "ωB97M-V": 1.24}, "log10_rate_constant_per_second": {"r²SCAN+rVV10": [1.8, 4.4, 6.0], "rev-vdW-DF2": [2.3, 4.8, 6.3], "optB88-vdW": [3.3, 5.5, 6.9], "HSE06-D3(BJ)": [3.3, 5.5, 6.9], "ωB97M-V": [1.3, 3.9, 5.6], "spread": [2.0, 1.6, 1.3]}}, "log10_reverse_rate_constant_per_second": {"r²SCAN+rVV10": [6.9, 8.3, 9.2], "rev-vdW-DF2": [6.6, 8.0, 9.0], "optB88-vdW": [6.2, 7.8, 8.8], "HSE06-D3(BJ)": [5.9, 7.5, 8.6], "ωB97M-V": [5.5, 7.2, 8.3], "spread": [1.4, 1.1, 0.9]}, "desorption_of_its_by_product": {"log10_rate_constant_per_second": {"r²SCAN+rVV10": [13.0, "at once", "at once"], "rev-vdW-DF2": ["at once", "at once", "at once"], "optB88-vdW": [12.5, 13.1, "at once"], "HSE06-D3(BJ)": [12.8, "at once", "at once"], "ωB97M-V": ["at once", "at once", "at once"]}}, "log10_chance_that_a_colliding_molecule_reacts_before_it_leaves": {"r²SCAN+rVV10": [-11.2, -9.7, -8.6], "rev-vdW-DF2": [-12.2, -10.4, -9.2], "optB88-vdW": [-9.9, -8.7, -7.8], "HSE06-D3(BJ)": [-10.1, -8.8, -7.9], "ωB97M-V": [-11.7, -10.1, -9.0], "spread": [2.3, 1.7, 1.4]}, "log10_rate_per_site_per_second_if_it_were_the_only_reaction": {"r²SCAN+rVV10": [-7.0, -5.5, -4.5], "rev-vdW-DF2": [-8.0, -6.3, -5.1], "optB88-vdW": [-5.7, -4.5, -3.7], "HSE06-D3(BJ)": [-5.9, -4.7, -3.8], "ωB97M-V": [-7.5, -5.9, -4.8], "spread": [2.3, 1.8, 1.4]}}, {"equation": "O–[C₅H₁₃O₂Si]* + MoO₂Cl₂ → O–MoO₂Cl* + [C₅H₁₃O₂Si]Cl, where the inhibitor's group is in square brackets", "vibrations": "estimated", "over_its_transition_state_from_the_bound_molecule": {"log10_prefactor_per_second_at_400_C": 13.2, "log10_rate_constant_per_second": {"r²SCAN+rVV10": [-0.4, 2.6, 4.6], "rev-vdW-DF2": [-0.2, 2.8, 4.7], "optB88-vdW": [0.1, 3.0, 4.9], "HSE06-D3(BJ)": [-0.2, 2.8, 4.7], "ωB97M-V": [0.5, 3.3, 5.1], "spread": [0.9, 0.7, 0.5]}}, "log10_rate_per_site_per_second_if_it_were_the_only_reaction": {"r²SCAN+rVV10": [-9.3, -7.3, -5.9], "rev-vdW-DF2": [-10.5, -8.2, -6.7], "optB88-vdW": [-9.0, -7.0, -5.7], "HSE06-D3(BJ)": [-9.4, -7.4, -6.0], "ωB97M-V": [-8.4, -6.6, -5.4], "spread": [2.1, 1.6, 1.3]}}]}, "notes_on_the_results": {"doubts": ["D3's coefficients for Mo switch near these structures, by a step of about 0.08 eV for each such atom, so HSE06-D3(BJ)'s values are less sure."]}}, "run_times": ["annealing of the layer with the learned potential PET-MAD and D3(BJ) (129 atoms): 440 s on 16 vCPUs (AMD EPYC).", "search for the precursor's poses on the layer with the learned potential PET-MAD and D3(BJ) (134 atoms): 1,361 s on 16 vCPUs (AMD EPYC).", "search for the precursor's reaction in the layer with the learned potential PET-MAD and D3(BJ), 2 runs (134 atoms): 2,593 to 2,630 s each on 16 vCPUs (AMD EPYC).", "r²SCAN+rVV10 relaxation of a molecule in the DFT code, with the learned potential PET-MAD choosing the steps, 3 runs (2 to 22 atoms): 15 to 88 s each on 8 vCPUs (AMD EPYC, Intel Xeon).", "r²SCAN+rVV10 single point of a molecule in the DFT code, with a search for lower electronic states, 3 runs (2 to 22 atoms): 16 to 94 s each on 8 vCPUs (AMD EPYC, Intel Xeon).", "r²SCAN+rVV10 relaxation, with the learned potential PET-MAD choosing the steps, 8 runs (112 to 134 atoms): 31 to 87 s each on 16 vCPUs (AMD EPYC, Intel Xeon).", "anneals by molecular dynamics, and relaxations with a learned potential, and not DFT, 3 runs (134 atoms): 76 to 128 s each on one shared H100.", "r²SCAN+rVV10 single point, with a search for lower electronic states, 8 runs (112 to 134 atoms): 77 to 146 s each on 16 vCPUs (AMD EPYC, Intel Xeon).", "r²SCAN+rVV10 search for a saddle in the DFT code, with the learned potential PET-MAD choosing the steps, 2 runs (134 atoms): 68 to 95 s each on 16 vCPUs (AMD EPYC).", "rev-vdW-DF2 single point, with a search for lower electronic states (129 atoms): 50 s on 16 vCPUs (AMD EPYC).", "optB88-vdW single point, with a search for lower electronic states (129 atoms): 52 s on 16 vCPUs (AMD EPYC).", "HSE06-D3(BJ) single point, with a search for lower electronic states (129 atoms): 18 s on one H200.", "ωB97M-V single point, with a search for lower electronic states (129 atoms): 30 s on one H200.", "rev-vdW-DF2 single point of a molecule in the DFT code, with a search for lower electronic states, 3 runs (2 to 22 atoms): 15 to 62 s each on 8 vCPUs (AMD EPYC).", "optB88-vdW single point of a molecule in the DFT code, with a search for lower electronic states, 3 runs (2 to 22 atoms): 11 to 64 s each on 8 vCPUs (AMD EPYC).", "HSE06-D3(BJ) single point of a molecule in the DFT code, with a search for lower electronic states, 2 runs (2 to 5 atoms): 14 to 23 s each on 8 vCPUs (AMD EPYC).", "ωB97M-V single point of a molecule in the DFT code, with a search for lower electronic states, 2 runs (2 to 5 atoms): 35 to 38 s each on 8 vCPUs (AMD EPYC).", "HSE06-D3(BJ) single point of a molecule in the DFT code, with a search for lower electronic states (22 atoms): 16 s on one H200.", "ωB97M-V single point of a molecule in the DFT code, with a search for lower electronic states (22 atoms): 20 s on one H200.", "rev-vdW-DF2 single points on 7 structures in the DFT code, with a search for lower electronic states (134 atoms): 362 s on 16 vCPUs (AMD EPYC).", "optB88-vdW single points on 7 structures in the DFT code, with a search for lower electronic states (134 atoms): 399 s on 16 vCPUs (AMD EPYC).", "HSE06-D3(BJ) single points on 7 structures in the DFT code, with a search for lower electronic states (134 atoms): 84 s on one H200.", "ωB97M-V single points on 7 structures in the DFT code, with a search for lower electronic states (134 atoms): 196 s on one H200."]}